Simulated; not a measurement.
{"formula": "NH4AmHP3O10", "space_group": "P-1", "property": "magnetic ground state among collinear orders", "method": {"name": "r²SCAN+rVV10", "program": "dft", "known_error": "On compounds of Ce, Yb and the actinides in our tests, it told rightly whether a magnet has a net moment or is an antiferromagnet in 29 of 41, and gave moments to 30 of 43 that have no magnetic order."}, "notes": ["The moments are spins alone, and a site's is that within a sphere whose radius is about 0.4 of its atom's shortest bond.", "The values with spin–orbit coupling rest on a further run, with no atom moved and the spins started along c. All the others leave it out.", "Nearly all the compounds of Am from which the hull is built are copies of like elements' compounds, so a missing competing phase is likelier than usual.", "A partly filled 5f shell has several states in r²SCAN, and a calculation can end in one that is up to 0.1 eV per atom above the lowest, with another gap and another ranking of the magnetic orders. In our tests against measurement, r²SCAN bound trivalent americium too weakly, by about 0.8 eV for each Am atom, and tetravalent by 0.4. So it can make americium divalent where it really isn't.", "The moments on americium are the spins alone, without the orbital moment. In trivalent americium, the usual kind, the orbital moment cancels the spin, so americium may really have no moment.", "r²SCAN puts the filled 5f levels of americium too high and the empty ones too low, so the real gap may be much wider than r²SCAN's, as it was by 1.5 to 2 eV in our tests of three dioxides.", "The ground state's two gaps alone don't show whether spin–orbit coupling has inverted the bands.", "With spin–orbit coupling a gap in r²SCAN+rVV10 is usually too narrow, unless the bands are inverted, so it needn't be nearer the real one than the gap without."], "caution": "Some of these results are doubtful; see the notes after them.", "structure": {"cell": {"a": 7.028, "b": 7.741, "c": 8.561, "alpha": 73.01, "beta": 73.48, "gamma": 82.6}, "sites": [["N", "2i", 0.1998, 0.2166, 0.0289], ["H", "2i", 0.1098, 0.247, 0.9484], ["H", "2i", 0.1522, 0.1048, 0.1263], ["H", "2i", 0.1929, 0.3206, 0.0823], ["H", "2i", 0.3097, 0.6896, 0.0788], ["H", "2i", 0.3455, 0.1978, 0.9608], ["Am", "2i", 0.2283, 0.1308, 0.5094], ["P", "2i", 0.143, 0.537, 0.6401], ["P", "2i", 0.3249, 0.8058, 0.338], ["P", "2i", 0.3283, 0.7225, 0.8143], ["O", "2i", 0.0429, 0.3467, 0.3327], ["O", "2i", 0.1329, 0.9262, 0.3624], ["O", "2i", 0.1258, 0.3373, 0.6787], ["O", "2i", 0.2011, 0.8879, 0.7573], ["O", "2i", 0.2523, 0.6351, 0.0089], ["O", "2i", 0.271, 0.6002, 0.4484], ["O", "2i", 0.2826, 0.5602, 0.7488], ["O", "2i", 0.4112, 0.7944, 0.1599], ["O", "2i", 0.4518, 0.2574, 0.2414], ["O", "2i", 0.4608, 0.8669, 0.42]], "relaxed_in": "r²SCAN+rVV10", "starting_structure": "a guess, made by putting other elements into another crystal's structure, with its cell estimated from like compounds, by learned potentials and a fit to DFT's volumes"}, "values": {"magnetic_order": "ferromagnetic", "kind_of_order_is_decided_in_this_method": false, "net_moment_μB_per_formula_unit": 6.0, "magnetisation_T": 0.33, "site_moments_μB": {"Am": 5.47}, "with_spin_orbit": {"sizes_of_spin_moments_μB": {"Am": 5.3}, "net_spin_moment_μB_per_formula_unit": 5.84}, "without_it_on_the_same_k_points": {"sizes_of_spin_moments_μB": {"Am": 5.47}, "net_spin_moment_μB_per_formula_unit": 6.0}, "list_of_orders": [{"order": "spins opposed in half of the Am–Am pairs at 4.07 Å, all at 6.17 Å and none at 7.83 Å", "energy_meV_per_magnetic_atom": -0.7}, {"order": "spins opposed in half of the Am–Am pairs at 4.07 Å, none at 6.17 Å and none at 7.83 Å", "energy_meV_per_magnetic_atom": -0.6}, {"order": "spins opposed in half of the Am–Am pairs at 4.07 Å, all at 6.17 Å and all at 7.83 Å", "energy_meV_per_magnetic_atom": -0.6}, {"order": "spins opposed in half of the Am–Am pairs at 4.07 Å, none at 6.17 Å and all at 7.83 Å", "energy_meV_per_magnetic_atom": -0.6}, {"order": "parallel spins", "energy_meV_per_magnetic_atom": 0}, {"order": "spins opposed in all of the Am–Am pairs at 4.07 Å, all at 6.17 Å and all at 7.83 Å", "energy_meV_per_magnetic_atom": 0.1}]}, "ground_state": {"method": "r²SCAN+rVV10", "program": "dft", "energy_above_hull_meV_per_atom": 0}, "notes_on_the_results": {"notes": ["By their coarse meshes of k-points, the list's energies can be several meV off.", "The lowest orders that were compared lie within 1 meV per magnetic atom of each other, so in this method the crystal would order only below about 10 K, if at all, unless other pairs of spins couple more strongly.", "The magnetic order is undecided, since the lowest states are too close to rank with confidence. One of them has opposed spins and no net moment, and the values are for another.", "No state is clearly lower than this one, of those found from 16 collinear starts. The list's distances and energies, per Am, are from rougher runs with fewer k-points, on the structure relaxed from parallel spins. With the two compared states relaxed and with the full k-points, the best other state lies 0.7 meV per Am lower. That is so slight that parallel spins are shown by convention. The gap depends on the order: in r²SCAN+rVV10 and on the same k-points, another state, with opposed spins and no net moment, has a gap that is 0.06 eV wider. In the rougher runs, an opposed order at +0.1 meV per Am has a gap in r²SCAN+rVV10 that is 0.12 eV wider than parallel spins'. The list leaves out further states, from +0.1 up."]}}